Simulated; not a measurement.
{"subject": "A step of wet etching: the Sn–O bond of Sn(OH)₂F–OSn(OH)₃, attacked in water by HF with H₃O⁺, with 3 further water molecules", "context": "The cluster is a free molecule that stands for one site of SnO₂, with no lattice to hold it. A metal starts with at most four neighbours here, fewer than it has in many solids, and so may react far more easily than its film. Its levels include its uptake of water, which is taken to be fast, so they aren't like for like with a nonmetal's. It can take up only the case's own few waters, which it shares with any second metal, so it may still have too few. The etchant is met in acidified HF. Clusters and etchants are crossed systematically, so this needn't be a workable etch, and one step's rate isn't a film's etch rate.", "cluster_smiles": "[OH][Sn]([OH])([OH])[O:2][Sn:1]([OH])([OH])[F]", "etchant_smiles": "[FH:3].[OH3+]", "numbered_atoms": "1 is the centre, 2 leaves it, and 3 or an atom like it attacks. Protons on N, O, S and halogens are free to move, so the names are of the starting forms.", "total_charge": 1, "method": {"search": "A learned potential (OrbMol-v2), with a correction for the solvent that we fitted to DFT, searched at random for the complexes, intermediates and saddles, with protons passing directly or by way of the other molecules. It kept only paths on which the named etchant breaks the named bond, though a water may bind the centre too, and which leave the cluster's other bonds whole. So an attack by another of the molecules, on another bond or on a capping group may be faster. It also left out structures with a further bridge to a metal, which can be much lower. Most of that search ran on a quicker network that we taught to copy the potential, which then refined the lowest. A second search tried more of the waters on each metal, and other ways of sharing them and their protons, at the minima and saddles of the likelier paths, and a third did so again at those that then seemed to decide the barrier. DFT converged those that seemed clearly lower, and ωB97M-V chose among them. B3LYP-D4 binds each of a metal's ligands about 10 kJ/mol more weakly than ωB97M-V. That, and its liking for H₃O⁺, were then allowed for in choosing those forms, the paths and the side wells. All structures are closed shells, so no path by way of radicals, or of the solid's own electrons and holes, was searched.", "structures_and_vibrations": "B3LYP-D4 in PySCF, in a C-PCM continuum of water with SMD's radii (but at least 2 Å for metals), then converged the lowest candidates, followed each saddle downhill to both its ends by relaxations in short steps, and gave the vibrations, by differences of its forces. Its basis is def2-SVP on H to F, and def2-TZVP on heavier atoms without the main groups' f functions, with diffuse functions on N, chalcogens and halogens. Every structure, vibration and energy here is from DFT or beyond. ", "energies": "Final energies are single points by PySCF, in the def2-TZVPD basis with density fitting, in SMD's continuum of water at 25 °C, with SMD18's radii for Br and I and at least 2 Å for each metal. Elements past Kr have def2's scalar-relativistic core potentials, and there is no other relativity, no spin–orbit coupling and no counterpoise correction. The second continuum is C-PCM, with 1.2 times the van der Waals radii (1.32 Å for H, and at least 2.4 Å for metals) and no surface tensions. The values in a vacuum are on the same structures. There most ions with two or more negative charges don't bind their last electrons, which only the basis holds in. CCSD(T) is a composite estimate of its basis limit in a vacuum, with ωB97M-V's solvation energy added: Hartree–Fock in quadruple zeta, MP2's correlation extrapolated from triple and quadruple zeta (both by PySCF), and Psi4's DLPNO-CCSD(T) less its local MP2 in triple zeta, with its normal cut-offs, but for a tight one on pairs and looser ones on triples. The bases are jun-cc-pV(n+d)Z for H, B to F and Al to Cl, cc-pwCVnZ for the d block, and aug-cc-pwCVnZ less its highest diffuse shell for the heavier p block, with core potentials from Cu on. The d block's outer cores and the heavier p block's d shells are correlated, and other cores are frozen. On 14 small reactions of ours, the local approximation was 0.014 eV (0.6% of their mean size) from canonical CCSD(T) on average, and at most 0.04 eV (3%), and bound every complex a little too weakly.", "charges_and_bond_orders": "Charges, Wiberg's bond orders (both in intrinsic atomic orbitals) and frontier levels are ωB97M-V's in SMD. Atoms are numbered by their lines in that point's own structure, and angles are in degrees.", "free_energies": "A free energy adds to each method's energy the zero-point and thermal terms of a rigid rotor and harmonic oscillator, with Grimme's free-rotor entropy for soft modes, at 1 mol/L. Each state is the lowest arrangement that was found for it, with no symmetry number or entropy of conformers, so values are for one bond. Changes of conformer and of hydrogen bonds, the moves of protons away from an intermediate's centre or within the reactants' and products' complexes, and a metal's uptake of water are all taken to be fast.", "barriers_and_rates": "The barrier is the largest rise in free energy along the path, from the separate reactants, their complex, or any intermediate that is reached before that rise's top. B3LYP-D4, with estimated thermal terms, judges which minima off the path are so reached. But where such a minimum seemed deep enough to raise the barrier, and its way in lay within about 30 kJ/mol of that top, ωB97M-V at 25 °C settles it for all methods. Every method's barrier is along the path that is lowest by ωB97M-V, which needn't be its own lowest. Rates are Eyring's, with no tunnelling or recrossing. The continuum is that of pure water at 25 °C at every temperature, which is a rough stand-in for a hot or concentrated bath, and its own entropy is counted in the energy. Bringing molecules together costs a gas's entropy here, so a barrier from the separate reactants probably grows too fast with temperature, by roughly 15 kJ/mol in 100 K, and these rates give no reliable activation energy."}, "known_errors": "These calculations missed their check against measurements, in every method. On 31 measured rates of molecules in water, ωB97M-V's barriers are 13 kJ/mol (17%) off on average, which is over a hundredfold in rate. It orders 49 of 53 clearly different pairs of molecules' rates rightly, but its differences are about as far off as the measured ones are large. Against 19 etch rates of Si, Ge and their compounds, each taken as one site's barrier, it's 27 kJ/mol (30%) off, and orders only 16 of 21 clear pairs rightly, so it doesn't predict selectivities. Its 22 activation energies are 30 kJ/mol (51%) too low on average. No molecule tested an oxidation, fluoride's attack on Si, or any bond of Si or Ge but Si–O, and nothing tested HfO₂, ZrO₂, a low-k film or any III–V compound but AlN. For metals, ωB97M-V's barriers are 15 kJ/mol (29%) too low on average for eight exchanges on dissolved Al and Ga. Against nine etch rates of metals' oxides they are 44 (54%) too low, and order only 8 of 14 clear pairs rightly. In our own tests, three new searches in place of the one, with an earlier and less thorough way of following them up, moved 102 barriers by 4 kJ/mol (6%) on average, 13 of them by over 10, and by at most 26. Converging and vibrating the structures again in a triple-zeta basis on every atom moved 21 smaller cases' barriers by 1.2 kJ/mol (1.4%) on average, and by at most 4. The forces leave out the grid's response. Adding it, on a finer grid, moved 34 structures' free energies by 0.3 kJ/mol on average (0.4% of a typical barrier), and by at most 3.", "separate_reactants": {"about": "The zero of every level is the cluster alone at 1 mol/L, and the etchant together with its waters at 1 mol/L, each in the continuum. That leaves out the coming together of HF and H₃O⁺ from a dilute bath, whose free energy is +21 kJ/mol by ωB97M-V at 1 mol/L, from three waters round each. Its metal has taken up no more water there, so the other levels include any that it then binds.", "cluster": {"centre": "Sn6", "centre's_charge": 2.08, "centre's_neighbours": [{"atoms": "Sn6–O5", "group": "O(Sn), which leaves", "length_ang": 1.966, "bond_order": 0.71, "charge": -1.02, "hydrogen_bonds_accepted": 0}, {"atoms": "Sn6–O7", "group": "OH", "length_ang": 1.97, "bond_order": 0.73, "charge": -0.92, "hydrogen_bonds_accepted": 0, "angle_from_the_leaving_atom": 111}, {"atoms": "Sn6–O8", "group": "OH", "length_ang": 1.966, "bond_order": 0.74, "charge": -0.9, "hydrogen_bonds_accepted": 0, "angle_from_the_leaving_atom": 115}, {"atoms": "Sn6–F9", "group": "F", "length_ang": 1.958, "bond_order": 0.55, "charge": -0.64, "hydrogen_bonds_accepted": 0, "angle_from_the_leaving_atom": 106}], "highest_filled_eV": -11.564, "lowest_empty_eV": -0.75}, "etchant_with_its_waters": {"molecules": "HF + H₃O⁺ + 3 H₂O", "highest_filled_eV": -12.274, "imaginary_modes_counted_as_real_per_cm": ["30i"]}}, "mechanism": "binding first: the metal takes a new group, beside its waters or in place of one, and the bond breaks afterwards", "lowest_path_found": [{"point": "the reactants' complex", "molecules": "Sn₂H₁₅O₁₀F²⁺ + F⁻", "free_energy_at_25_C_kJ_per_mol": {"ωB97M-V": -135.0, "PBE0-D3(BJ)": -110.1, "r²SCAN-D4": -139.0, "LC-ωPBE-D3(BJ)": -130.8, "ωB97M-V in C-PCM": -138.6}, "energy_without_thermal_terms_by_ωB97M-V_kJ_per_mol": -222.4, "centre": "Sn6", "centre's_charge": 2.03, "centre's_neighbours": [{"atoms": "Sn6–O5", "group": "OH(Sn), which leaves", "length_ang": 2.123, "bond_order": 0.4, "charge": -0.84, "hydrogen_bonds_accepted": 0}, {"atoms": "Sn6–O7", "group": "OH₂", "length_ang": 2.171, "bond_order": 0.36, "charge": -0.73, "hydrogen_bonds_accepted": 0, "angle_from_the_leaving_atom": 89}, {"atoms": "Sn6–O8", "group": "OH", "length_ang": 2.001, "bond_order": 0.66, "charge": -0.94, "hydrogen_bonds_accepted": 0, "angle_from_the_leaving_atom": 172}, {"atoms": "Sn6–F9", "group": "F", "length_ang": 1.994, "bond_order": 0.49, "charge": -0.67, "hydrogen_bonds_accepted": 0, "angle_from_the_leaving_atom": 87}, {"atoms": "Sn6–O12", "group": "OH₂", "length_ang": 2.167, "bond_order": 0.37, "charge": -0.73, "hydrogen_bonds_accepted": 0, "angle_from_the_leaving_atom": 80}, {"atoms": "Sn6–O13", "group": "OH", "length_ang": 2.036, "bond_order": 0.56, "charge": -0.87, "hydrogen_bonds_accepted": 1, "angle_from_the_leaving_atom": 84}]}, {"point": "saddle 1", "what": "Between the two ends of its descents, Sn6–F10 forms, H15 moves from O1 to O7 and H20 moves from F10 to O11.", "unstable_mode_per_cm": "55i", "that_mode_mostly_changes": ["Sn6–F10"], "free_energy_at_25_C_kJ_per_mol": {"ωB97M-V": -96.5, "PBE0-D3(BJ)": -74.1, "r²SCAN-D4": -96.2, "LC-ωPBE-D3(BJ)": -91.0, "ωB97M-V in C-PCM": -102.9}, "energy_without_thermal_terms_by_ωB97M-V_kJ_per_mol": -181.3, "centre": "Sn6", "centre's_charge": 2.03, "centre's_neighbours": [{"atoms": "Sn6–O5", "group": "OH(Sn), which leaves", "length_ang": 2.138, "bond_order": 0.39, "charge": -0.85, "hydrogen_bonds_accepted": 0}, {"atoms": "Sn6–O7", "group": "OH", "length_ang": 2.013, "bond_order": 0.6, "charge": -0.85, "hydrogen_bonds_accepted": 1, "angle_from_the_leaving_atom": 84}, {"atoms": "Sn6–O8", "group": "OH", "length_ang": 1.998, "bond_order": 0.63, "charge": -0.88, "hydrogen_bonds_accepted": 1, "angle_from_the_leaving_atom": 86}, {"atoms": "Sn6–F9", "group": "F", "length_ang": 2.008, "bond_order": 0.48, "charge": -0.67, "hydrogen_bonds_accepted": 0, "angle_from_the_leaving_atom": 172}, {"atoms": "Sn6–F10", "group": "FH", "length_ang": 3.16, "bond_order": 0.04, "charge": -0.57, "hydrogen_bonds_accepted": 0, "angle_from_the_leaving_atom": 91}, {"atoms": "Sn6–O13", "group": "OH", "length_ang": 1.988, "bond_order": 0.68, "charge": -0.93, "hydrogen_bonds_accepted": 0, "angle_from_the_leaving_atom": 89}], "other_changing_bonds": [{"atoms": "O1–H15", "length_ang": 1.033, "bond_order": 0.64}, {"atoms": "O7–H15", "length_ang": 1.522, "bond_order": 0.19}, {"atoms": "F10–H20", "length_ang": 1.001, "bond_order": 0.57}, {"atoms": "O11–H20", "length_ang": 1.44, "bond_order": 0.23}]}, {"point": "intermediate 1", "what": "an intermediate with the bond whole, and a new group other than water on the metal", "molecules": "Sn₂H₁₃O₉F₂⁺ + H₂O", "free_energy_at_25_C_kJ_per_mol": {"ωB97M-V": -164.9, "PBE0-D3(BJ)": -137.6, "r²SCAN-D4": -166.0, "LC-ωPBE-D3(BJ)": -159.1, "ωB97M-V in C-PCM": -177.3}, "energy_without_thermal_terms_by_ωB97M-V_kJ_per_mol": -255.2, "centre": "Sn6", "centre's_charge": 2.08, "centre's_neighbours": [{"atoms": "Sn6–O5", "group": "OH(Sn), which leaves", "length_ang": 2.101, "bond_order": 0.42, "charge": -0.85, "hydrogen_bonds_accepted": 0}, {"atoms": "Sn6–O7", "group": "OH₂", "length_ang": 2.148, "bond_order": 0.39, "charge": -0.72, "hydrogen_bonds_accepted": 0, "angle_from_the_leaving_atom": 85}, {"atoms": "Sn6–O8", "group": "OH₂", "length_ang": 2.142, "bond_order": 0.38, "charge": -0.73, "hydrogen_bonds_accepted": 0, "angle_from_the_leaving_atom": 90}, {"atoms": "Sn6–F9", "group": "F", "length_ang": 1.982, "bond_order": 0.51, "charge": -0.66, "hydrogen_bonds_accepted": 0, "angle_from_the_leaving_atom": 174}, {"atoms": "Sn6–F10", "group": "F", "length_ang": 1.986, "bond_order": 0.5, "charge": -0.66, "hydrogen_bonds_accepted": 0, "angle_from_the_leaving_atom": 90}, {"atoms": "Sn6–O13", "group": "OH", "length_ang": 2.02, "bond_order": 0.58, "charge": -0.88, "hydrogen_bonds_accepted": 1, "angle_from_the_leaving_atom": 86}]}, {"point": "saddle 2", "what": "Between the two ends of its descents, H24 moves from O14 to O12 and H27 moves from O12 to O5.", "unstable_mode_per_cm": "427i", "that_mode_mostly_changes": ["O12–H27", "O5–H27"], "free_energy_at_25_C_kJ_per_mol": {"ωB97M-V": -105.6, "PBE0-D3(BJ)": -84.6, "r²SCAN-D4": -116.0, "LC-ωPBE-D3(BJ)": -100.3, "ωB97M-V in C-PCM": -105.4}, "energy_without_thermal_terms_by_ωB97M-V_kJ_per_mol": -191.5, "note": "By ωB97M-V, with the thermal terms, it lies under a neighbouring minimum, and so is no barrier from that side.", "centre": "Sn6", "centre's_charge": 2.05, "centre's_neighbours": [{"atoms": "Sn6–O5", "group": "OH₂(Sn), which leaves", "length_ang": 2.329, "bond_order": 0.25, "charge": -0.73, "hydrogen_bonds_accepted": 0}, {"atoms": "Sn6–O7", "group": "OH", "length_ang": 1.998, "bond_order": 0.65, "charge": -0.93, "hydrogen_bonds_accepted": 0, "angle_from_the_leaving_atom": 83}, {"atoms": "Sn6–O8", "group": "OH", "length_ang": 2.029, "bond_order": 0.56, "charge": -0.85, "hydrogen_bonds_accepted": 1, "angle_from_the_leaving_atom": 84}, {"atoms": "Sn6–F9", "group": "F", "length_ang": 2.0, "bond_order": 0.48, "charge": -0.67, "hydrogen_bonds_accepted": 0, "angle_from_the_leaving_atom": 89}, {"atoms": "Sn6–F10", "group": "F", "length_ang": 1.992, "bond_order": 0.49, "charge": -0.67, "hydrogen_bonds_accepted": 0, "angle_from_the_leaving_atom": 176}, {"atoms": "Sn6–O13", "group": "OH₂", "length_ang": 2.161, "bond_order": 0.36, "charge": -0.73, "hydrogen_bonds_accepted": 0, "angle_from_the_leaving_atom": 87}], "other_changing_bonds": [{"atoms": "Sn2–O5", "length_ang": 2.302, "bond_order": 0.29}, {"atoms": "O5–H27", "length_ang": 1.165, "bond_order": 0.47}, {"atoms": "O12–H27", "length_ang": 1.264, "bond_order": 0.36}, {"atoms": "O14–H24", "length_ang": 1.689, "bond_order": 0.12}]}, {"point": "intermediate 2", "what": "an intermediate with the bond whole, and a new group other than water on the metal", "molecules": "Sn₂H₁₃O₉F₂⁺ + H₂O", "free_energy_at_25_C_kJ_per_mol": {"ωB97M-V": -103.6, "PBE0-D3(BJ)": -80.6, "r²SCAN-D4": -109.7, "LC-ωPBE-D3(BJ)": -96.3, "ωB97M-V in C-PCM": -102.1}, "energy_without_thermal_terms_by_ωB97M-V_kJ_per_mol": -194.3, "centre": "Sn6", "centre's_charge": 2.06, "centre's_neighbours": [{"atoms": "Sn6–O5", "group": "OH₂(Sn), which leaves", "length_ang": 2.385, "bond_order": 0.22, "charge": -0.69, "hydrogen_bonds_accepted": 0}, {"atoms": "Sn6–O7", "group": "OH", "length_ang": 1.995, "bond_order": 0.66, "charge": -0.93, "hydrogen_bonds_accepted": 0, "angle_from_the_leaving_atom": 82}, {"atoms": "Sn6–O8", "group": "OH", "length_ang": 2.025, "bond_order": 0.57, "charge": -0.85, "hydrogen_bonds_accepted": 1, "angle_from_the_leaving_atom": 83}, {"atoms": "Sn6–F9", "group": "F", "length_ang": 1.998, "bond_order": 0.49, "charge": -0.67, "hydrogen_bonds_accepted": 0, "angle_from_the_leaving_atom": 89}, {"atoms": "Sn6–F10", "group": "F", "length_ang": 1.988, "bond_order": 0.5, "charge": -0.67, "hydrogen_bonds_accepted": 0, "angle_from_the_leaving_atom": 176}, {"atoms": "Sn6–O13", "group": "OH₂", "length_ang": 2.159, "bond_order": 0.37, "charge": -0.72, "hydrogen_bonds_accepted": 0, "angle_from_the_leaving_atom": 86}]}, {"point": "saddle 3", "what": "Between the two ends of its descents, Sn6–O5 breaks.", "unstable_mode_per_cm": "107i", "that_mode_mostly_changes": ["O5–Sn6"], "free_energy_at_25_C_kJ_per_mol": {"ωB97M-V": -99.2, "PBE0-D3(BJ)": -77.0, "r²SCAN-D4": -103.2, "LC-ωPBE-D3(BJ)": -93.5, "ωB97M-V in C-PCM": -99.2}, "energy_without_thermal_terms_by_ωB97M-V_kJ_per_mol": -185.2, "centre": "Sn6", "centre's_charge": 2.06, "centre's_neighbours": [{"atoms": "Sn6–O5", "group": "OH₂(Sn), which leaves", "length_ang": 2.914, "bond_order": 0.06, "charge": -0.71, "hydrogen_bonds_accepted": 0}, {"atoms": "Sn6–O7", "group": "OH", "length_ang": 2.006, "bond_order": 0.63, "charge": -0.91, "hydrogen_bonds_accepted": 1, "angle_from_the_leaving_atom": 63}, {"atoms": "Sn6–O8", "group": "OH", "length_ang": 2.021, "bond_order": 0.59, "charge": -0.85, "hydrogen_bonds_accepted": 1, "angle_from_the_leaving_atom": 79}, {"atoms": "Sn6–F9", "group": "F", "length_ang": 2.035, "bond_order": 0.44, "charge": -0.65, "hydrogen_bonds_accepted": 1, "angle_from_the_leaving_atom": 86}, {"atoms": "Sn6–F10", "group": "F", "length_ang": 1.97, "bond_order": 0.53, "charge": -0.64, "hydrogen_bonds_accepted": 0, "angle_from_the_leaving_atom": 174}, {"atoms": "Sn6–O13", "group": "OH", "length_ang": 2.045, "bond_order": 0.54, "charge": -0.86, "hydrogen_bonds_accepted": 1, "angle_from_the_leaving_atom": 84}], "other_imaginary_modes_counted_as_real_per_cm": ["39i"]}, {"point": "the products' complex", "molecules": "SnH₉O₆⁺ + SnH₆O₄F₂", "free_energy_at_25_C_kJ_per_mol": {"ωB97M-V": -145.0, "PBE0-D3(BJ)": -117.2, "r²SCAN-D4": -146.4, "LC-ωPBE-D3(BJ)": -139.3, "ωB97M-V in C-PCM": -154.8}, "energy_without_thermal_terms_by_ωB97M-V_kJ_per_mol": -228.5, "centre": "Sn6", "centre's_charge": 2.07, "centre's_neighbours": [{"atoms": "Sn6–O5", "group": "OH(Sn), which leaves", "length_ang": 6.122, "bond_order": 0, "charge": -0.94, "hydrogen_bonds_accepted": 0}, {"atoms": "Sn6–O7", "group": "OH", "length_ang": 2.024, "bond_order": 0.57, "charge": -0.86, "hydrogen_bonds_accepted": 1}, {"atoms": "Sn6–O8", "group": "OH", "length_ang": 2.024, "bond_order": 0.56, "charge": -0.87, "hydrogen_bonds_accepted": 1}, {"atoms": "Sn6–F9", "group": "F", "length_ang": 1.989, "bond_order": 0.49, "charge": -0.67, "hydrogen_bonds_accepted": 0}, {"atoms": "Sn6–F10", "group": "F", "length_ang": 1.993, "bond_order": 0.49, "charge": -0.67, "hydrogen_bonds_accepted": 0}, {"atoms": "Sn6–O12", "group": "OH₂", "length_ang": 2.143, "bond_order": 0.38, "charge": -0.73, "hydrogen_bonds_accepted": 0}, {"atoms": "Sn6–O13", "group": "OH₂", "length_ang": 2.228, "bond_order": 0.32, "charge": -0.69, "hydrogen_bonds_accepted": 0}]}], "barrier": {"at_25_C_kJ_per_mol": {"ωB97M-V": 65.6, "PBE0-D3(BJ)": 60.7, "r²SCAN-D4": 62.8, "LC-ωPBE-D3(BJ)": 65.6, "ωB97M-V in C-PCM": 78.1}, "range_over_the_methods_kJ_per_mol": 17.4, "that_range_as_percent_of_ωB97M-V's_barrier": 27, "by_ωB97M-V_it_runs": "from intermediate 1 to saddle 3", "its_parts_by_ωB97M-V_kJ_per_mol": {"energy_in_a_vacuum": 87.0, "the_continuum": -17.0, "zero_point_energy": -4.2, "thermal_enthalpy": -0.4, "minus_T_times_entropy": 0.3}, "the_same_rise_by_the_structures'_B3LYP-D4_kJ_per_mol": 63.5}, "rates": [{"celsius": 25, "barrier_by_ωB97M-V_kJ_per_mol": 65.6, "log10_of_the_rate_per_second_with_1_mol_per_L_of_etchant_with_its_parts_together": {"ωB97M-V": 1.3, "PBE0-D3(BJ)": 2.2, "r²SCAN-D4": 1.8, "LC-ωPBE-D3(BJ)": 1.3, "ωB97M-V in C-PCM": -0.9}}, {"celsius": 80, "barrier_by_ωB97M-V_kJ_per_mol": 66.2, "log10_of_the_rate_per_second_with_1_mol_per_L_of_etchant_with_its_parts_together": {"ωB97M-V": 3.1, "PBE0-D3(BJ)": 3.8, "r²SCAN-D4": 3.5, "LC-ωPBE-D3(BJ)": 3.1, "ωB97M-V in C-PCM": 1.2}}], "another_path": {"mechanism": "binding first: the metal takes a new group, beside its waters or in place of one, and the bond breaks afterwards", "points": ["the reactants' complex", "saddle 1", "intermediate 1", {"point": "saddle 4", "what": "Between the two ends of its descents, Sn6–O5 breaks.", "unstable_mode_per_cm": "72i", "that_mode_mostly_changes": ["O5–Sn6"], "free_energy_at_25_C_kJ_per_mol": {"ωB97M-V": -96.8, "PBE0-D3(BJ)": -73.8, "r²SCAN-D4": -98.0, "LC-ωPBE-D3(BJ)": -89.6, "ωB97M-V in C-PCM": -107.0}, "energy_without_thermal_terms_by_ωB97M-V_kJ_per_mol": -187.8, "centre": "Sn6", "centre's_charge": 2.09, "centre's_neighbours": [{"atoms": "Sn6–O5", "group": "OH(Sn), which leaves", "length_ang": 3.191, "bond_order": 0.04, "charge": -0.89, "hydrogen_bonds_accepted": 1}, {"atoms": "Sn6–O7", "group": "OH", "length_ang": 1.986, "bond_order": 0.67, "charge": -0.89, "hydrogen_bonds_accepted": 1, "angle_from_the_leaving_atom": 60}, {"atoms": "Sn6–O8", "group": "OH", "length_ang": 1.997, "bond_order": 0.63, "charge": -0.85, "hydrogen_bonds_accepted": 1, "angle_from_the_leaving_atom": 76}, {"atoms": "Sn6–F9", "group": "F", "length_ang": 1.996, "bond_order": 0.5, "charge": -0.66, "hydrogen_bonds_accepted": 0, "angle_from_the_leaving_atom": 96}, {"atoms": "Sn6–F10", "group": "F", "length_ang": 1.965, "bond_order": 0.54, "charge": -0.64, "hydrogen_bonds_accepted": 0, "angle_from_the_leaving_atom": 170}, {"atoms": "Sn6–O13", "group": "OH₂", "length_ang": 2.147, "bond_order": 0.39, "charge": -0.73, "hydrogen_bonds_accepted": 0, "angle_from_the_leaving_atom": 84}]}, "the products' complex"], "barrier_at_25_C_kJ_per_mol": {"ωB97M-V": 68.0, "PBE0-D3(BJ)": 63.8, "r²SCAN-D4": 68.0, "LC-ωPBE-D3(BJ)": 69.5, "ωB97M-V in C-PCM": 70.3}}, "net_reaction": {"about": "That bond's reaction with the neutral reagent, between separate molecules in the continuum with no explicit water, each at 1 mol/L but for water, which is pure. Against eight measured equilibria, ωB97M-V's net reactions are 28 kJ/mol (109%) too favourable for the four in which HF replaces a borate's OH, and 6 (47%) off on average for the rest. Against the NBS tables (Wagman et al., J. Phys. Chem. Ref. Data 11, Suppl. 2, 1982), ωB97M-V in SMD hydrates a lone HF 14 kJ/mol (43%) too weakly, and a water 4 kJ/mol (16%) too strongly, which by itself makes the side with HF too high.", "smiles": "F + [OH][Sn]([OH])([OH])[O][Sn]([OH])([OH])[F] >> [OH][Sn]([OH])([F])[F] + [OH][Sn]([OH])([OH])[OH]", "free_energy_at_25_C_kJ_per_mol": {"ωB97M-V": -26.4, "PBE0-D3(BJ)": -24.3, "r²SCAN-D4": -27.3, "LC-ωPBE-D3(BJ)": -27.4, "CCSD(T)": -18.9, "ωB97M-V in C-PCM": -19.9}, "energy_without_thermal_terms_by_ωB97M-V_kJ_per_mol": -8.4}, "starts_in_the_search": 10464, "series": ["M(OH)₂F–OM(OH)₃, in which what changes is the element M", "Sn(OH)₂F–OSn(OH)₃ with each etchant"], "structures_ang": {"the separate cluster": ["O -0.708 2.551 1.496", "Sn 0.516 1.326 0.551", "O 2.090 2.367 -0.033", "O 0.858 -0.186 1.799", "O -0.402 0.440 -0.965", "Sn -0.742 -1.487 -1.156", "O -0.110 -2.466 0.432", "O -2.524 -1.957 -1.842", "F 0.331 -2.078 -2.684", "H -0.805 3.397 1.025", "H 2.650 1.856 -0.644", "H 1.758 -0.177 2.167", "H 0.307 -1.806 1.039", "H -3.220 -1.780 -1.185"], "the reactants' complex": ["O -0.633 -0.490 3.077", "Sn 0.660 0.472 1.570", "O 1.739 0.970 3.166", "O -0.691 2.091 1.598", "O -0.764 -0.364 0.296", "Sn -0.703 -1.122 -1.686", "O 0.860 0.308 -2.159", "O -0.700 -1.563 -3.638", "F -2.255 -2.272 -1.188", "F -1.782 2.490 -0.482", "O 1.573 -1.472 1.313", "O -2.069 0.534 -1.978", "O 0.724 -2.358 -0.925", "O 1.718 1.272 0.030", "H -1.041 -1.335 2.813", "H 2.477 1.550 2.918", "H -1.191 2.298 0.635", "H 0.577 1.019 -2.759", "H 1.265 0.755 -1.322", "H 1.323 -1.890 0.399", "H 1.388 -2.620 -1.583", "H -1.394 -2.207 -3.850", "H 2.542 -1.486 1.395", "H -0.327 2.921 1.950", "H -2.129 0.850 -2.896", "H -1.675 -0.202 0.595", "H -1.937 1.359 -1.366", "H -0.229 -0.636 3.951", "H 2.674 1.128 0.129"], "saddle 1": ["O -0.051 -1.583 1.935", "Sn 0.037 -1.529 -0.213", "O 0.346 -1.243 -2.310", "O 1.318 -3.312 -0.277", "O -1.201 0.158 -0.119", "Sn -1.005 1.996 0.956", "O -0.743 0.787 2.544", "O 0.127 2.595 -0.578", "F -0.585 3.628 2.048", "F 2.037 1.399 1.569", "O 1.762 -0.529 0.098", "O 0.700 1.209 -2.811", "O -2.941 2.329 0.652", "O -1.404 -2.869 -0.490", "H -0.318 -0.654 2.298", "H -0.358 -1.602 -2.879", "H 2.164 -3.252 0.204", "H -0.240 1.219 3.254", "H 0.910 -4.163 -0.034", "H 1.914 0.604 0.974", "H -3.196 3.220 0.945", "H 0.552 3.453 -0.415", "H 2.232 -0.328 -0.729", "H 0.491 -0.239 -2.562", "H 1.624 1.391 -3.045", "H -1.726 0.268 -0.930", "H 0.523 1.731 -1.981", "H -0.689 -2.228 2.289", "H -2.278 -2.457 -0.393"], "intermediate 1": ["O 1.868 -1.633 0.749", "Sn 1.481 0.520 0.636", "O 3.000 0.869 1.892", "O 0.064 0.424 2.103", "O 0.094 -0.193 -0.798", "Sn -1.582 -1.455 -0.694", "O -2.702 0.276 -1.298", "O -1.992 -0.736 1.281", "F -3.275 -2.482 -0.588", "F -1.341 -1.927 -2.607", "O 2.950 0.333 -1.043", "O -1.660 2.497 -0.590", "O -0.315 -2.839 0.051", "O 1.003 2.348 -0.083", "H 2.235 -1.929 1.600", "H 3.851 0.896 1.426", "H 0.403 0.028 2.922", "H -2.939 0.306 -2.241", "H 1.362 3.060 0.470", "H 3.015 -0.551 -1.447", "H 1.046 -2.204 0.546", "H -1.175 -0.228 1.700", "H 2.813 0.960 -1.776", "H -1.800 3.211 -1.230", "H -2.778 -0.169 1.366", "H 0.054 0.397 -1.569", "H -0.679 2.476 -0.417", "H -0.732 -3.439 0.691", "H -2.267 1.184 -1.051"], "saddle 2": ["O 1.567 -1.584 0.325", "Sn 1.443 0.391 0.746", "O 2.883 0.311 2.134", "O -0.199 0.195 2.110", "O -0.183 0.228 -0.876", "Sn -2.006 -1.221 -0.890", "O -1.158 -1.900 -2.567", "O -2.333 -0.462 0.963", "F -3.092 0.206 -1.775", "F -3.506 -2.528 -0.791", "O 2.707 0.693 -1.046", "O -0.839 2.547 -1.077", "O -0.722 -2.648 0.101", "O 1.154 2.384 0.599", "H 2.196 -2.033 0.914", "H 3.125 1.196 2.453", "H -0.038 -0.422 2.845", "H -1.520 -1.443 -3.343", "H 1.064 2.779 1.482", "H 3.197 1.534 -1.088", "H 0.238 -2.291 0.236", "H -1.113 -0.067 1.675", "H 3.345 -0.017 -1.243", "H -0.158 2.791 -0.385", "H -2.984 0.259 0.954", "H 0.275 0.002 -1.709", "H -0.587 1.308 -1.037", "H -1.045 -2.926 0.976", "H -1.713 2.720 -0.687"], "intermediate 2": ["O 1.565 -1.567 0.296", "Sn 1.473 0.393 0.770", "O 2.907 0.282 2.158", "O -0.183 0.163 2.111", "O -0.176 0.231 -0.904", "Sn -2.047 -1.248 -0.881", "O -1.184 -1.925 -2.547", "O -2.331 -0.444 0.955", "F -3.123 0.176 -1.778", "F -3.537 -2.558 -0.751", "O 2.731 0.719 -1.020", "O -0.858 2.630 -1.122", "O -0.731 -2.636 0.121", "O 1.151 2.372 0.623", "H 2.203 -2.033 0.862", "H 3.156 1.160 2.490", "H -0.031 -0.483 2.823", "H -1.539 -1.467 -3.326", "H 1.013 2.754 1.506", "H 3.209 1.568 -1.059", "H 0.228 -2.272 0.233", "H -1.096 -0.076 1.665", "H 3.378 0.019 -1.222", "H -0.188 2.831 -0.419", "H -2.961 0.297 0.938", "H 0.281 -0.011 -1.733", "H -0.550 1.207 -1.066", "H -1.038 -2.895 1.008", "H -1.725 2.816 -0.728"], "saddle 3": ["O 1.478 -1.615 0.350", "Sn 1.580 0.456 0.822", "O 2.838 -0.047 2.290", "O -0.141 0.292 2.085", "O 0.162 0.549 -0.745", "Sn -2.117 -1.267 -0.806", "O -0.922 -1.253 -2.416", "O -2.333 -0.416 1.014", "F -3.177 0.293 -1.571", "F -3.627 -2.506 -1.058", "O 3.151 0.421 -0.730", "O -1.445 2.407 -1.366", "O -0.803 -2.601 0.016", "O 1.601 2.450 0.767", "H 2.001 -2.184 0.941", "H 3.335 0.725 2.607", "H -0.008 -0.230 2.896", "H -1.332 -0.770 -3.153", "H 2.045 2.818 1.548", "H 3.131 -0.327 -1.354", "H 0.525 -2.050 0.232", "H -1.039 -0.001 1.661", "H 3.222 1.231 -1.267", "H -1.669 3.012 -0.642", "H -2.938 0.345 0.986", "H 0.223 -0.008 -1.557", "H -0.399 1.391 -0.955", "H -1.118 -2.931 0.874", "H -2.224 1.816 -1.468"], "the products' complex": ["O -1.495 -1.471 -0.603", "Sn 0.491 -1.593 -1.425", "O 0.663 -3.552 -0.987", "O 1.373 -1.035 0.320", "O -0.147 -1.684 -3.326", "Sn -1.098 1.777 1.633", "O -2.322 0.651 0.480", "O 0.266 2.160 0.188", "F -2.074 1.432 3.332", "F -2.084 3.487 1.358", "O 0.371 0.532 -1.749", "O 0.033 0.036 2.162", "O 0.279 2.852 3.015", "O 2.569 -1.468 -2.270", "H -1.714 -2.192 0.012", "H 0.429 -4.108 -1.747", "H 1.896 -1.762 0.695", "H -2.884 1.176 -0.112", "H 3.178 -0.869 -1.801", "H -0.115 3.101 3.871", "H 0.698 3.658 2.662", "H 1.158 2.351 0.522", "H -0.305 0.811 -2.390", "H 0.568 -0.426 1.395", "H 0.330 1.179 -0.943", "H -0.403 -2.591 -3.558", "H -0.456 -0.653 2.642", "H -1.816 -0.583 -0.166", "H 2.610 -1.219 -3.211"], "saddle 4": ["O 1.232 -1.740 0.756", "Sn 1.369 0.292 0.575", "O 2.621 0.686 2.079", "O -0.374 0.692 1.803", "O 0.211 0.332 -1.054", "Sn -2.378 -1.504 -0.720", "O -0.995 -1.972 -2.065", "O -2.561 -0.144 0.730", "F -3.517 -0.475 -1.996", "F -3.742 -2.896 -0.473", "O 3.138 0.113 -0.765", "O -0.634 2.877 -1.248", "O -1.123 -2.611 0.625", "O 1.461 2.458 0.254", "H 1.735 -2.098 1.506", "H 2.837 -0.123 2.572", "H -0.320 0.371 2.719", "H -1.278 -1.703 -2.956", "H 1.517 2.995 1.063", "H 2.993 0.369 -1.694", "H -0.135 -2.272 0.713", "H -1.255 0.361 1.409", "H 3.941 0.579 -0.471", "H -0.467 3.320 -2.095", "H -3.110 0.609 0.449", "H 0.160 -0.522 -1.528", "H 0.680 2.801 -0.291", "H -1.476 -2.703 1.527", "H -0.531 1.911 -1.427"]}, "run_times": ["search by a learned potential (OrbMol-v2) plus a model of solvation (29 atoms): 1,200 s on 32 vCPUs (AMD EPYC).", "convergence of saddles, with the descents to their ends, by B3LYP-D4 in C-PCM water, in PySCF, 6 runs (29 atoms): 704 to 1,433 s each on 16 vCPUs (AMD EPYC, Intel Xeon).", "relaxation of the lowest candidates by B3LYP-D4 in C-PCM water, in PySCF, 6 runs (29 atoms): 654 to 1,161 s each on 16 vCPUs (AMD EPYC, Intel Xeon).", "search by a learned potential (OrbMol-v2) plus a model of solvation, 5 runs (14 to 29 atoms): 125 to 1,571 s each on 16 vCPUs (AMD EPYC, Intel Xeon).", "vibrations by B3LYP-D4 in C-PCM water, in PySCF, 9 runs (29 atoms): 722 to 1,132 s each on 32 vCPUs (AMD EPYC, Intel Xeon).", "def2-TZVPD single points in PySCF, in four functionals in SMD water, and in ωB97M-V also in C-PCM and a vacuum, 12 runs (29 atoms): 833 to 1,547 s each on 8 vCPUs (AMD EPYC, Intel Xeon).", "relaxation of the lowest candidates by B3LYP-D4 in C-PCM water, in PySCF (14 atoms): 300 s on 8 vCPUs (AMD EPYC).", "vibrations by B3LYP-D4 in C-PCM water, in PySCF (14 atoms): 251 s on 16 vCPUs (AMD EPYC).", "relaxation of the lowest candidates by B3LYP-D4 in C-PCM water, in PySCF, 8 runs (2 to 15 atoms): 12 to 165 s each on 4 vCPUs (AMD EPYC, Intel Xeon).", "vibrations by B3LYP-D4 in C-PCM water, in PySCF, 4 runs (2 to 15 atoms): 7 to 311 s each on 4 vCPUs (AMD EPYC, Intel Xeon).", "search by a learned potential (OrbMol-v2) plus a model of solvation, 3 runs (2 to 9 atoms): 11 to 190 s each on 4 vCPUs (AMD EPYC).", "def2-TZVPD single points in PySCF, in four functionals in SMD water, and in ωB97M-V also in C-PCM and a vacuum, 5 runs (2 to 15 atoms): 11 to 237 s each on 4 vCPUs (AMD EPYC)."]}